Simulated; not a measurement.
{"formula": "CrW2Te2Se4", "space_group": "Pc", "property": "band gap", "method": {"name": "HSE06, without phonons or spin–orbit coupling", "program": "dft", "known_error": "In our tests HSE06 left no gap in two magnets that are measured to have one of about 1 eV or more."}, "notes": ["The calculation keeps the crystal's symmetry, so it could miss a gap that needs orbitals or charges to order, or atoms to pair.", "The remaining notes are on the crystal's structure and ground state.", "r²SCAN+rVV10 can give a metal moments that are too large, or that the real one lacks, and can choose the wrong order."], "caution": "The crystal's structure or ground state is in some doubt; see the notes after the results.", "structure": {"cell": {"a": 20.538, "b": 3.372, "c": 5.809, "beta": 95.51}, "sites": [["Cr", "2a", 0, 0.2426, 0], ["W", "2a", 0.3397, 0.25, 0.4461], ["W", "2a", 0.6586, 0.25, 0.2216], ["Te", "2a", 0.0905, 0.2504, 0.3654], ["Te", "2a", 0.9096, 0.2502, 0.3039], ["Se", "2a", 0.2593, 0.25, 0.0852], ["Se", "2a", 0.4201, 0.25, 0.1397], ["Se", "2a", 0.5782, 0.25, 0.528], ["Se", "2a", 0.739, 0.2499, 0.5825]], "relaxed_in": "r²SCAN+rVV10", "starting_structure": "a calculated one from the Alexandria database"}, "values": {"band_gap_eV": 0.0}, "ground_state": {"method": "r²SCAN+rVV10", "program": "dft", "energy_above_hull_meV_per_atom": 82, "band_gap_eV": 0.0, "band_gap_with_spin_orbit_eV": 0.0, "magnetic_order": "antiferromagnetic"}, "notes_on_the_results": {"notes": ["The valence and conduction bands overlap, by at least 0.31 eV.", "The remaining notes are on the crystal's structure and ground state.", "The crystal's structure is within 0.1 Å of space group R3m.", "The crystal's relaxation began in space group P3m1 with 9 atoms in the primitive cell, and didn't keep that symmetry.", "The ground state's bands, in r²SCAN+rVV10, touch or overlap only slightly, and that functional can close a real gap."]}, "run_times": {"this_property": ["HSE06 single point with band energies (36 atoms, 9 k-points, bands at 3 k-points, spin-polarised): 3.3 min on 32 vCPUs (AMD EPYC).", "PBEsol+U single point, 4 runs (36 atoms, 9 k-points, spin-polarised): 52 s to 3.0 min each on 4 vCPUs (AMD EPYC), summing to 7.0 min.", "PBEsol+U search for the lowest filling of the orbitals (36 atoms, 9 k-points, spin-polarised, light settings): 11 min on 16 vCPUs (AMD EPYC).", "HSE06 single point with band energies (36 atoms, 9 k-points, bands at 3 k-points, spin-polarised): 17 min on 32 vCPUs (AMD EPYC).", "Together these used 14 vCPU-hours."]}}